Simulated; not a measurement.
{"formula": "Sr2Au3In4Sn", "space_group": "P-4m2", "property": "Bader charges", "method": {"name": "r²SCAN, with Bader's analysis of the density", "program": "our DFT code", "known_error": "In our tests on over 100 crystals, our DFT code's and VASP's mean charges of an element differed by 0.01 e in the median, and by about 0.3 e at most, in perchlorates, where our DFT code's match a calculation with all the electrons."}, "notes": ["Sites are numbered by element in the order of the structure's list, and are given only where an element's atoms differ by 0.05 e or more.", "A Bader charge is not an oxidation state: in a salt it's usually smaller, and in an alloy it also counts how the atoms share the space.", "Our own script averages the atoms' charges, and gives any maximum of the density on a bond between two like atoms of a non-metal or metalloid to those atoms.", "Electrons between the atoms, as in an electride, count as an atom's unless the density has a maximum there.", "The values leave out spin–orbit coupling."], "structure": {"cell": {"a": 4.641, "c": 11.938}, "sites": [["Sr", "2g", 0, 0.5, 0.2553], ["Au", "1a", 0, 0, 0], ["Au", "2g", 0, 0.5, 0.6322], ["In", "1c", 0.5, 0.5, 0.5], ["In", "1d", 0, 0, 0.5], ["In", "2g", 0, 0.5, 0.8573], ["Sn", "1b", 0.5, 0.5, 0]], "relaxed_in": "r²SCAN", "starting_structure": "a calculated one from the Alexandria database"}, "values": {"mean_charges_e": {"Sr": 1.44, "Au": -1.18, "In": 0.21, "Sn": -0.2}, "charges_of_unlike_sites_e": {"Au1": -0.97, "Au2": -1.28, "In1": 0.33, "In2": 0.34, "In3": 0.09}, "mean_basin_volumes_Å3": {"Sr": 20.9, "Au": 30.5, "In": 23.9, "Sn": 28.4}}, "ground_state": {"method": "r²SCAN", "program": "our DFT code", "energy_above_hull_meV_per_atom": 36, "magnetic_order": "none"}, "run_times": {"this_property": ["Our DFT code, r²SCAN single point with Bader charges (10 atoms, 384 k-points): 43 s on 4 vCPUs (AMD EPYC)."]}}